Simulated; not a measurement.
{"formula": "MgIrCu", "space_group": "Imma", "property": "relaxed structure and formation energy", "method": {"name": "r²SCAN", "program": "dft", "known_error": "On alloys and other crystals with few anions or none in our tests, it missed measured formation enthalpies by 0.05 eV per atom and volumes by 1.5% on average. Its competing phases and elements may have used any of our builds. Put on one zero, their energies agreed within 0.13 meV per atom in nine of ten, but about one magnetic run in fifty ended in another state."}, "notes": ["A learned potential took the relaxation's first steps, and DFT finished it. No distortion of lower symmetry was looked for, except any that an order of spins or orbitals brings, so the crystal may be unstable against one.", "The values with spin–orbit coupling rest on a further run, with no atom moved and the spins started along c. All the others leave it out.", "The hull is built from a list of measured and predicted phases of these elements, in the same method. Most of those were relaxed by a learned potential and then loosely by DFT, which in a few left the potential's cell as it was.", "In our tests the cohesive energies of 22 transition metals missed by 0.4 eV per atom on average, and a compound carries its elements' errors in proportion.", "The states at the Fermi level are averaged over about 0.1 eV.", "The formation energy is relative to hcp Mg, fcc Ir and fcc Cu.", "Our list of phases has no other structure of this formula, so none was compared.", "The magnetic orders were compared without spin–orbit coupling, which is strong on Ir, and can change which is lowest."], "caution": "Some of these results are doubtful; see the notes after them.", "values": {"formation_energy_eV_per_atom": -0.224, "energy_above_hull_meV_per_atom": 43, "cohesive_energy_eV_per_atom": 4.47, "band_gap_eV": 0.0, "states_at_fermi_level_per_eV_per_atom": 0.5, "unenhanced_sommerfeld_coefficient_mJ_per_K2_per_mol_of_atoms": 1.18, "density_g_per_cm3": 10.32, "volume_Å3_per_atom": 15.03, "magnetic_order": "ferromagnetic", "kind_of_order_is_decided_in_this_method": true, "net_moment_μB_per_formula_unit": 0.31, "formation_energy_with_spin_orbit_eV_per_atom": -0.231, "band_gap_with_spin_orbit_eV": 0.0, "states_at_fermi_level_with_spin_orbit_per_eV_per_atom": 0.6, "dimensions_of_bonding": 3, "is_polar": false, "nearest_neighbours_Å": {"Cu–Cu": 2.42, "Ir–Cu": 2.52, "Mg–Ir": 2.9}, "neighbours": {"Mg": "6 Ir (4 at 2.90 and 2 at 2.95 Å), 4 Mg (2 at 2.97 and 2 at 3.20 Å) and 6 Cu (2 at 2.97 and 4 at 3.00 Å)", "Ir": "4 Cu at 2.52 Å, 2 Ir at 2.60 Å and 6 Mg (4 at 2.90 and 2 at 2.95 Å) [icosahedron]", "Cu": "2 Cu at 2.42 Å, 4 Ir at 2.52 Å and 6 Mg (2 at 2.97 and 4 at 3.00 Å) [icosahedron]"}, "lowest_mixture_of_other_formulas": [{"formula": "MgIr", "space_group": "Cmce", "share_of_atoms": 0.667, "formation_energy_eV_per_atom": -0.401, "structure_is_from": "the Materials Project"}, {"formula": "Cu", "share_of_atoms": 0.333}], "energy_above_that_mixture_meV_per_atom": 43}, "structure": {"cell": {"a": 4.845, "b": 5.204, "c": 7.153}, "sites": [["Mg", "4e", 0, 0.25, 0.6298], ["Ir", "4a", 0, 0, 0], ["Cu", "4c", 0.25, 0.25, 0.25]], "relaxed_in": "r²SCAN", "before_relaxation": {"source": "a calculated one from the Alexandria database", "space_group": "Imma", "cell": {"a": 4.903, "b": 5.211, "c": 7.26}, "sites": [["Mg", "4e", 0, 0.25, 0.6294], ["Ir", "4a", 0, 0, 0], ["Cu", "4c", 0.25, 0.25, 0.25]]}}, "notes_on_the_results": {"notes": ["DFT often gives a metal weak moments that the real one lacks, so this one's may not be real.", "Spin–orbit coupling takes its largest spin moment from 0.29 to 0.20 μB."]}, "run_times": {"relaxation_and_ground_state": ["The learned potential PET-MAD, first guess at the structure, which DFT may not use (6 atoms): 18 s on 4 vCPUs (Intel Xeon).", "r²SCAN single point, 7 runs: from 6 s (6 atoms, 384 k-points, light settings) to 43 s (12 atoms, 192 k-points, spin-polarised, light settings) on 4 vCPUs, summing to 2.6 min.", "r²SCAN single point, 4 runs (12 atoms, spin-polarised): from 11 s (192 k-points, light settings) to 30 s (500 k-points) on 16 vCPUs (AMD EPYC), summing to 69 s.", "r²SCAN relaxation, 3 runs (spin-polarised): from 10 s (6 atoms, 432 k-points, 7 steps) to 53 s (12 atoms, 500 k-points, 5 steps) on 16 vCPUs (AMD EPYC), summing to 86 s.", "r²SCAN single point with band energies (6 atoms, 10×10×10 k-mesh, bands at 369 k-points, spin-polarised): 14 s on 16 vCPUs (AMD EPYC).", "r²SCAN single point with density of states (6 atoms, 6×6×6 k-mesh, 12×12×12 k-mesh for the density of states, spin-polarised): 7 s on 16 vCPUs (AMD EPYC).", "r²SCAN+SOC single point with density of states (6 atoms, 6×6×6 k-mesh, 12×12×12 k-mesh for the density of states): 21 s on 16 vCPUs (AMD EPYC).", "Together these used 64 vCPU-minutes."]}}